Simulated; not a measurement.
{"formula": "CeYBiO2", "space_group": "I4mm", "property": "band gap", "method": {"name": "HSE06, without phonons or spin–orbit coupling", "program": "dft", "known_error": "In our tests HSE06 left no gap in two magnets that are measured to have one of about 1 eV or more."}, "notes": ["The calculation keeps the crystal's symmetry, so it could miss a gap that needs orbitals or charges to order, or atoms to pair.", "The remaining notes are on the crystal's structure and ground state.", "r²SCAN leaves the 4f electron of trivalent Ce at the Fermi level, which can make an insulator a metal. A partly filled 4f shell has several states in r²SCAN, and a calculation can end in one that is up to 0.1 eV per atom above the lowest.", "Without a U, r²SCAN can turn an insulating oxide or halide with moments into a metal.", "r²SCAN can give a metal moments that are too large, or that the real one lacks, and can choose the wrong order."], "caution": "The crystal's structure or ground state is in some doubt; see the notes after the results.", "values": {"band_gap_eV": 0.0, "sizes_of_the_largest_moments_within_atomic_spheres_μB": {"Ce": 0.89}}, "structure": {"cell": {"a": 3.956, "c": 13.376}, "sites": [["Ce", "2a", 0, 0, 0], ["Y", "2a", 0, 0, 0.3289], ["Bi", "2a", 0, 0, 0.6666], ["O", "4b", 0, 0.5, 0.4105]], "relaxed_in": "r²SCAN", "starting_structure": "a calculated one from the Alexandria database"}, "ground_state": {"method": "r²SCAN", "program": "dft", "energy_above_hull_meV_per_atom": 9, "band_gap_eV": 0.0, "band_gap_with_spin_orbit_eV": 0.0, "magnetic_order": "ferromagnetic", "kind_of_order_is_decided_in_this_method": false}, "notes_on_the_results": {"notes": ["Neither spin has a gap at the Fermi level in HSE06.", "The remaining notes are on the crystal's structure and ground state.", "The magnetic order is undecided, since the lowest states are too close to rank with confidence."]}, "run_times": {"this_property": ["HSE06 single point with band energies, 2 runs (5 atoms, 147 k-points, bands at 8 k-points, spin-polarised): 3.9 to 11 min each on 16 vCPUs (Intel Xeon).", "PBEsol+U single point, 2 runs (5 atoms, 32 k-points, spin-polarised): 12 to 15 s each on 4 vCPUs (Intel Xeon).", "PBEsol+U search for the lowest filling of the orbitals (5 atoms, 32 k-points, spin-polarised, light settings): 24 s on 4 vCPUs (Intel Xeon).", "Together these used 4.1 vCPU-hours."]}}